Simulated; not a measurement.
{"title": "Infrared bands before and after a step. H* + H* → H₂(g), at neighbouring atoms of two dimers in one row (Si–H and Ge–H) on Si(001)-2×1", "sort": "recombinative desorption", "process": "epitaxy on Si from the vapour, or its doping, pretreatment or contamination", "equation": "H* + H* → H₂(g)", "surface": "Si(001)-2×1: rows of dimers, eight to a cell. It is clean but for the reacting site. The site is neighbouring atoms of two dimers in one row (Si and Ge), which each bear H. In the equation, * marks a group on the surface.", "series": [{"series": "recombinative desorption, as the site's atoms change (reaction: H* + H* → H₂(g); crystal: Si; face: (001)-2×1; cover of the other sites: none; site: neighbouring atoms of two dimers in one row)", "what_changes": "the site's atoms", "here": "at neighbouring atoms of two dimers in one row (Si–H and Ge–H)"}, {"series": "recombinative desorption, as the site changes (reaction: H* + H* → H₂(g); crystal: Si; face: (001)-2×1; cover of the other sites: none; site's atoms: Si and Ge)", "what_changes": "the site", "here": "at neighbouring atoms of two dimers in one row (Si–H and Ge–H)"}, {"series": "recombinative desorption, as the reaction changes (crystal: Si; face: (001)-2×1; cover of the other sites: none; site: neighbouring atoms of two dimers in one row; site's atoms: Si and Ge)", "what_changes": "the reaction", "here": "H* + H* → H₂(g), at neighbouring atoms of two dimers in one row (Si–H and Ge–H)"}, {"series": "recombinative desorption, as the crystal changes (reaction: H* + H* → H₂(g); face: (001)-2×1; cover of the other sites: none; strain: that of growth on Si; at neighbouring atoms of two dimers in one row (Si–H and Ge–H))", "what_changes": "the crystal", "here": "Si"}, {"series": "recombinative desorption, as the cover of the other sites changes (reaction: H* + H* → H₂(g); crystal: Si; face: (001)-2×1; at neighbouring atoms of two dimers in one row (Si–H and Ge–H))", "what_changes": "the cover of the other sites", "here": "none"}], "method": {"structures": "The slab has 7 atomic layers, and was built at the bulk's r²SCAN+rVV10 lattice constants. Its lowest two layers are held, as is the underside's ending of H. The top's reconstruction and cover were chosen, and weren't tested against others. A learned potential (or in a few steps a rule) proposed the step's product, and r²SCAN+rVV10 in our DFT code relaxed it and the surface before the step. Lower forms may exist. The periodic cell is 15.37 by 15.37 Å at 90°, with about 10 Å of vacuum along z. For this record each method relaxed all but the 64 held atoms again, in that same cell, by our quasi-Newton optimiser on VASP's forces, to 0.015 eV/Å unless a doubt says otherwise.", "dft": "Plane-wave PAW DFT in VASP 6.6.1, with a cutoff of 520 eV, the single k-point (0.25, 0.25), Gaussian smearing of 0.02 eV, a dipole correction, and no spin unless a note says so. A value is r²SCAN+rVV10's unless it names another method.", "vibrations": "Each method's force constants are from central differences of its forces, at ±0.03 Å, or ±0.015 Å for an H on C, N, O, F or another H. Only the atoms whose positions are listed move: the added and the reacting groups, some other groups whose bond to H the step stretches, shortens or turns, and some of the atoms that hold them. The others are held in place, and atoms that a translation of the slab relates share their constants.", "bands": "A band gathers nearby modes with one assignment, and gives their summed intensity and their mean wavenumber, weighted by the intensities of r²SCAN+rVV10's modes. Another method's modes, and those with every moving H replaced by D, are matched by overlap, and left out where that is poor. Modes under 300 cm⁻¹ aren't given, nor the slab's own, nor most that are dark because like groups move out of phase. A band's coupling is the kinetic energy that the held neighbours would have as free masses, as a share of its own. It's stated from 4%, where the band is less sure, and the band is left out from 8%, or from 30% for a ligand's own motion. Some that are given still lie among the slab's own phonons, and would mix with them.", "assignments": "Our code makes the assignments, by each bond's share of the potential energy and the bends' kinetic energies. Shares are rough for bends, and for bonds in a ring or a bridge, so a name with a share under half is unsure too. “On” lists a group's bonded neighbours, and a dash says nothing of a bond's order. A force constant is the Cartesian one between the bond's two atoms, along the bond, and not a valence one.", "intensities": "An intensity is the usual double-harmonic one, per mole of cells, for only the named directions of the field. The normal one is from the slope of the whole cell's dipole, so it includes the slab's screening, and is that for a field in the vacuum. That slope is found from the forces in fields of ±0.1 V/Å. No in-plane one is given for a structure with spin, a gap under 0.5 eV or Born charges that failed our checks, where a band that looks weak may be strong for a field along the surface.", "anharmonicity": "“With anharmonicity” is an estimate for stretches of H, which takes each bond as a Morse oscillator whose exponent is from DFT's forces at ±0.06 Å, with one exponent for all of a carbon's H. It's rough for hydrogen-bonded groups."}, "known_errors": ["Against 31 measured bands of groups on semiconductors, r²SCAN+rVV10's wavenumbers (with anharmonicity for stretches of H, and otherwise harmonic) are a median 0.6% off, or 12 cm⁻¹, with 12 too high. 30 are within 6%, and the worst is 7% off. Of 23 differences of 20 cm⁻¹ or more between like bands, 23 have the right sign, and their median error is 30%. That passed our marks, which were a median of 2.5%, nine in ten within 6%, four signs in five, and differences to 50%.", "Intensities weren't checked on surfaces. In 21 measured bands of 8 small gases, r²SCAN+rVV10's are a median 18% off, and lie between 0.7 and 1.6 times the measured ones, which are themselves unsure by 10 to 20%.", "On 10 structures, letting one more shell of atoms move moved the bands above 1200 cm⁻¹ by a median of under 0.1% (at most 0.9%), and moved or split the lower ones by a median 0.7% (at most 7.4%). The former's intensities of over 10 km/mol changed by a median of under 1% (at most 87%).", "On 10 structures, a cutoff of 800 eV with finer grids (or on a metal a finer k-mesh and semicore shells) moved the bands above 1200 cm⁻¹ by a median 0.4% (at most 0.9%), and moved or split the lower ones by a median 0.2% (at most 2.1%). The former's intensities of over 10 km/mol changed by a median 3% (at most 25%).", "Wavenumbers are unscaled, and are for this one structure at rest, with its periodic images moving in phase. Overtones, Fermi resonances, line widths, temperature, other conformers and sites, and coupling to groups that are held are all left out."], "before_the_step": {"moving_atoms": "GeSiH₂", "modes_given": "6 of 12", "bands": [{"assignment": "Si–H stretch of SiH on three Si", "at": "Si11", "modes": 1, "harmonic_per_cm": {"r²SCAN+rVV10": 2164, "rev-vdW-DF2": 2084, "PBEsol": 2098}, "with_anharmonicity_per_cm": 2084, "harmonic_with_D_per_cm": 1557, "normal_intensity_km_per_mol": {"r²SCAN+rVV10": 13, "rev-vdW-DF2": 14, "PBEsol": 11}, "bond_Å": {"r²SCAN+rVV10": 1.491, "rev-vdW-DF2": 1.505, "PBEsol": 1.506}, "force_constant_eV_per_Å2": 16.2}, {"assignment": "Ge–H stretch of GeH on three Si", "at": "Ge15", "modes": 1, "harmonic_per_cm": {"r²SCAN+rVV10": 2086, "rev-vdW-DF2": 1990, "PBEsol": 2023}, "with_anharmonicity_per_cm": 2006, "harmonic_with_D_per_cm": 1485, "normal_intensity_km_per_mol": {"r²SCAN+rVV10": 22, "rev-vdW-DF2": 22, "PBEsol": 18}, "bond_Å": {"r²SCAN+rVV10": 1.536, "rev-vdW-DF2": 1.551, "PBEsol": 1.544}, "force_constant_eV_per_Å2": 15.4}, {"assignment": "bend of SiH on three Si", "at": "Si11", "modes": 2, "harmonic_per_cm": {"r²SCAN+rVV10": 617, "rev-vdW-DF2": 592, "PBEsol": 581}, "range_per_cm": [615, 621], "harmonic_with_D_per_cm": 455, "normal_intensity_km_per_mol": {"r²SCAN+rVV10": 0.1, "rev-vdW-DF2": 0.0, "PBEsol": 0.0}}, {"assignment": "bend of GeH on three Si", "at": "Ge15", "modes": 2, "harmonic_per_cm": {"r²SCAN+rVV10": 563, "rev-vdW-DF2": 540, "PBEsol": 539}, "harmonic_with_D_per_cm": 401, "normal_intensity_km_per_mol": {"r²SCAN+rVV10": 0.0, "rev-vdW-DF2": 0.0, "PBEsol": 0.0}}], "agreement": "rev-vdW-DF2's wavenumbers lie a mean 4.1% below r²SCAN+rVV10's, and it agrees on the order of 2 of 2 pairs of bands 20 to 200 cm⁻¹ apart. PBEsol's wavenumbers lie a mean 4.0% below r²SCAN+rVV10's, and it agrees on the order of 2 of 2 pairs of bands 20 to 200 cm⁻¹ apart.", "positions_Å": "Si11 8.37 7.66 13.73; Ge15 8.43 11.53 13.78; H145 7.86 7.68 15.13; H146 7.87 11.56 15.21"}, "difference_spectrum": {"about": "r²SCAN+rVV10's harmonic spectrum of the moving groups alone, after the step less before, for a field along the normal, with Gaussian lines 20 cm⁻¹ wide at half height. These are its largest peaks above 950 cm⁻¹ that come from the bands given, each as the km/mol of one line of the same height. A band that only shifts makes a loss beside a gain, though one of the two can be too low or too weak to be listed. Gases aren't included. Nor are any groups that were held, whose intensities can change by as much or more, as an adsorbate screens or turns them.", "peaks": [{"per_cm": 2164, "loss": 13, "mostly": "Si–H stretch of SiH on three Si"}, {"per_cm": 2086, "loss": 22, "mostly": "Ge–H stretch of GeH on three Si"}]}, "notes": ["The runs before the step had spin. They started from the moments of our DFT code's search for the lowest electronic state, and r²SCAN+rVV10's held the total moment at 0 μB. No other state was tried in VASP.", "No bands were calculated after the step, where the reacting site has only bare atoms.", "Each run's warm-up is at the atoms' fixed density, where VASP warns that the stress and forces aren't correct. Those forces aren't used."], "run_times": ["r²SCAN+rVV10 relaxation in VASP, after a rough warm-up in PBEsol (146 atoms): 2,433 s on 32 vCPUs (AMD EPYC).", "r²SCAN+rVV10 force constants and dipole derivatives by finite differences in VASP, after a rough warm-up in PBEsol (146 atoms): 18,814 s on 32 vCPUs (AMD EPYC).", "r²SCAN+rVV10 forces in two fields along the normal in VASP, after a rough warm-up in PBEsol (146 atoms): 1,778 s on 32 vCPUs (AMD EPYC).", "rev-vdW-DF2 relaxation in VASP, after a rough warm-up in PBEsol (146 atoms): 1,720 s on 32 vCPUs (AMD EPYC).", "rev-vdW-DF2 force constants and dipole derivatives by finite differences in VASP, after a rough warm-up in PBEsol (146 atoms): 8,737 s on 32 vCPUs (AMD EPYC).", "rev-vdW-DF2 forces in two fields along the normal in VASP, after a rough warm-up in PBEsol (146 atoms): 1,370 s on 32 vCPUs (AMD EPYC).", "PBEsol relaxation in VASP, after a rough warm-up in PBEsol (146 atoms): 1,357 s on 32 vCPUs (AMD EPYC).", "PBEsol force constants and dipole derivatives by finite differences in VASP, after a rough warm-up in PBEsol (146 atoms): 4,969 s on 32 vCPUs (AMD EPYC).", "PBEsol forces in two fields along the normal in VASP, after a rough warm-up in PBEsol (146 atoms): 798 s on 32 vCPUs (AMD EPYC)."]}